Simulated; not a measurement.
{"formula": "HfTiInC", "space_group": "P-6m2", "property": "Bader charges", "method": {"name": "r²SCAN, with Bader's analysis of the density", "program": "our DFT code", "known_error": "In our tests on over 100 crystals, our DFT code's and VASP's mean charges of an element differed by 0.01 e in the median, and by about 0.3 e at most, in perchlorates, where our DFT code's match a calculation with all the electrons."}, "notes": ["Sites are numbered by element in the order of the structure's list, and are given only where an element's atoms differ by 0.05 e or more.", "A Bader charge is not an oxidation state: in a salt it's usually smaller, and in an alloy it also counts how the atoms share the space.", "Our own script averages the atoms' charges, and gives any maximum of the density on a bond between two like atoms of a non-metal or metalloid to those atoms.", "Electrons between the atoms, as in an electride, count as an atom's unless the density has a maximum there.", "The values leave out spin–orbit coupling."], "values": {"mean_charges_e": {"Hf": 1.58, "Ti": 1.5, "In": -0.86, "C": -2.21}, "charges_of_unlike_sites_e": {"In1": -0.84, "In2": -0.89}, "mean_basin_volumes_Å3": {"Hf": 14.0, "Ti": 10.4, "In": 26.8, "C": 14.0}}, "structure": {"cell": {"a": 3.23, "c": 14.467}, "sites": [["Hf", "2g", 0, 0, 0.3265], ["Ti", "2h", "1/3", "2/3", 0.1656], ["In", "1a", 0, 0, 0], ["In", "1d", "1/3", "2/3", 0.5], ["C", "2i", "2/3", "1/3", 0.2401]], "relaxed_in": "r²SCAN", "starting_structure": "a calculated one from the Open Quantum Materials Database"}, "ground_state": {"method": "r²SCAN", "program": "our DFT code", "energy_above_hull_meV_per_atom": 24, "magnetic_order": "none"}, "run_times": {"this_property": ["Our DFT code, r²SCAN single point with Bader charges (8 atoms, 900 k-points): 37 s on 4 vCPUs (Intel Xeon)."]}}